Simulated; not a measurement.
{"material": "amorphous SiO₂/largely crystalline HfO₂ with an oxide layer of 75% La and 25% Al", "family": "dipole layers between amorphous silica and largely crystalline hafnia", "design": {"dopant": "La", "codopant": "Al", "share": 25}, "added_cations_1e14_per_cm2": {"Al": 1.81, "La": 5.44}, "method": "Learned potentials made this structure. NEP89 quenched the two films, and PET-MAD relaxed them, and then, with every mass set to 25 u, melted the middle of the stack at 5000 K, held it at 3200 K for 4.5 ps, cooled it to 1400 K in 9 ps and then to 100 K, and relaxed it. r²SCAN at 500 eV (PAW, Γ point, dipole correction) then relaxed it for up to 12 steps, towards 0.12 eV/Å. Atoms tagged 0 stayed where the potentials put them, and those tagged 2 moved as one body. The undoped stacks' and crystalline oxides' values were calculated beforehand in the DFT code, with the same PAW files. A threshold shift is the vacuum step of a blank, which is the same stack with a layer of HfO₂, less this stack's.", "check_against_measurements": "This method missed its check: for six elements, differences between mean shifts were 0.32 V off, where 0.25 was allowed and predicting no change gives 0.44. That supports a large change's direction, and not its size. The other quantities are unchecked. Measured with Al alone, in other stacks: +40 mV for each 10¹⁴/cm² (Suarez-Segovia et al., IEEE Electron Device Letters), and +0.12 V for 0.56 nm of its oxide (Zheng et al., IEEE Transactions on Electron Devices, 2022).", "limits": "There is no silicon channel, gate metal or fixed charge, and the layer was put at the interface by hand. The potentials have no explicit long-range electrostatics. PET-MAD's energies favour large dipoles more than r²SCAN's do, so it probably exaggerates differences between layers. The slab's free faces can set its gap. The melt's height is fixed by an assumed volume for each oxide, which the added thickness mostly repeats.", "note": "This is one small glass. Its step scatters from glass to glass by 0.6 to 1.2 V, depending on the layer, so only the mean of many is a prediction. A state's shares are as the DFT code divides it among the atoms, and another division would give other shares.", "zero_of_the_shifts": "The blank only adds HfO₂ to HfO₂, which should shift nothing, yet its vacuum step lies 0.26 ± 0.05 V from that of the stack with no layer, for an unknown cause. So the zero of these shifts is unsure by about that much, and those from the blank were mostly more negative than the measured ones.", "threshold_shift_of_all_cells_V": {"mean": -0.486, "standard_error": 0.073, "cells": 128, "mean_from_the_stack_with_no_layer": -0.221}, "r2SCAN": {"vacuum_step_hafnia_less_silica_eV": -1.392, "slab_gap_eV": 4.174, "highest_filled_state_shares": {"O": 0.92, "Si": 0.01, "Hf": 0.02, "Al": 0.01, "La": 0.05}, "lowest_empty_state_shares": {"O": 0.4, "Si": 0.0, "Hf": 0.6, "Al": 0.0, "La": 0.0}, "threshold_shift_V": 0.845, "largest_force_left_eV_per_angstrom": 1.203, "dopants": {"Al": {"effective_coordination_number": 4.83, "oxygen_bond_angstrom": 1.848, "share_of_its_oxygens_on_Si": 0.0, "share_of_its_oxygens_on_Hf": 0.9}, "La": {"effective_coordination_number": 5.35, "oxygen_bond_angstrom": 2.43, "share_of_its_oxygens_on_Si": 0.4, "share_of_its_oxygens_on_Hf": 0.6}}, "Si_O_Si_bridges": 43, "oxygens_on_one_Si": 10, "O_O_bonds": 0}, "structure_from_the_learned_potentials": {"cell_angstrom": [10.5, 10.5, 29.0], "elements": "O O Si Si O O O O O Si O O O Si Si Si O O Si O Si O O Si O Si O Si O O O O O O O Si Si O Si O Si Si Si O O O Si Si O Si O O O O Si O O Si O O O O O O Si O O O O O Si O Hf O O O O Hf Hf Hf O O O O O Hf O Hf O Hf O O O O Hf Hf O O Hf O O O Hf Hf Hf O O O O Hf O O Hf O O Hf Hf O O O O O O O O Hf O Hf O O O O Hf O O O Hf Hf O Hf O O Hf O O O Al O O O O O La La O Al La O O O O La La La", "tags": "01011100010100111110101100111011011000000010000101000001101110110101001122121222111121212111222212121112122211222112112212211112111212212221121211111111111111111111", "positions_angstrom": [[4.548, 9.423, 6.25], [9.833, 3.493, 9.329], [1.286, 8.733, 8.859], [0.419, 2.341, 9.755], [4.29, 2.277, 11.138], [2.357, 8.383, 12.088], [8.358, 1.677, 8.42], [8.595, 7.397, 7.713], [8.01, 4.345, 7.525], [4.469, 5.461, 10.032], [7.079, 8.586, 5.76], [10.203, 1.296, 10.756], [4.397, 6.359, 8.637], [4.321, 5.8, 7.14], [3.33, 8.001, 13.323], [1.784, 9.82, 11.718], [9.05, 8.612, 10.145], [7.091, 7.992, 11.76], [8.575, 8.61, 11.701], [0.946, 1.65, 8.402], [9.347, 7.283, 9.185], [2.76, 8.645, 8.171], [6.002, 1.457, 9.672], [3.545, 1.883, 12.53], [8.089, 6.135, 5.534], [7.242, 4.876, 6.181], [4.863, 4.026, 14.287], [4.696, 2.476, 9.585], [2.921, 9.013, 14.52], [6.336, 0.711, 5.278], [3.083, 5.126, 10.801], [5.118, 4.043, 9.517], [6.229, 2.314, 7.318], [5.39, 6.191, 11.147], [0.762, 4.91, 12.173], [0.662, 1.818, 6.791], [0.393, 9.435, 6.184], [3.767, 2.085, 8.252], [6.037, 2.273, 5.72], [2.039, 2.406, 6.216], [8.977, 3.139, 7.989], [6.831, 1.205, 8.318], [9.834, 0.71, 12.21], [0.237, 0.528, 5.885], [6.647, 10.227, 7.697], [4.456, 2.57, 5.579], [3.451, 2.866, 6.835], [5.879, 7.136, 12.374], [1.895, 8.942, 5.742], [2.032, 4.162, 11.596], [9.952, 2.892, 6.706], [6.951, 3.549, 5.208], [3.434, 4.455, 7.117], [9.718, 8.455, 5.591], [8.378, 7.651, 6.126], [2.607, 3.199, 12.836], [1.659, 3.047, 10.461], [3.227, 8.516, 6.597], [4.874, 8.299, 12.867], [6.392, 6.231, 13.653], [0.472, 10.136, 12.659], [3.613, 6.975, 6.27], [6.698, 4.332, 15.786], [1.258, 3.846, 16.492], [6.135, 9.835, 6.2], [8.474, 10.239, 12.084], [0.512, 7.299, 9.036], [9.463, 1.849, 13.245], [0.296, 9.447, 7.797], [5.799, 5.492, 6.574], [6.345, 4.664, 14.217], [1.423, 9.681, 10.159], [1.432, 0.209, 22.262], [5.266, 8.963, 21.783], [9.194, 7.278, 19.643], [0.063, 0.213, 23.735], [1.188, 7.229, 20.203], [9.269, 1.959, 23.362], [1.431, 7.209, 22.261], [9.269, 8.958, 23.365], [9.249, 3.904, 15.8], [7.05, 1.626, 15.128], [2.131, 0.165, 16.7], [6.524, 7.254, 20.153], [5.312, 7.212, 23.741], [7.797, 7.168, 18.215], [8.123, 0.209, 23.79], [5.389, 5.446, 19.711], [2.543, 1.959, 21.978], [10.433, 5.422, 19.621], [0.636, 6.289, 15.392], [9.126, 0.072, 19.402], [0.064, 7.212, 23.736], [8.123, 3.71, 23.789], [4.016, 8.958, 23.366], [6.68, 7.209, 22.267], [0.847, 8.656, 18.01], [0.016, 5.465, 21.778], [10.006, 1.952, 19.526], [7.791, 1.96, 21.979], [8.54, 8.139, 16.678], [3.725, 3.327, 16.71], [5.24, 2.392, 15.802], [1.431, 3.709, 22.261], [5.202, 8.864, 19.634], [8.123, 7.208, 23.792], [5.312, 0.211, 23.74], [7.792, 5.46, 21.978], [1.138, 3.697, 20.081], [5.254, 2.154, 19.547], [7.794, 8.959, 21.979], [5.312, 3.711, 23.741], [4.015, 5.459, 23.367], [6.338, 8.666, 18.032], [6.418, 3.702, 20.219], [4.016, 1.958, 23.368], [3.623, 9.499, 16.334], [4.056, 7.051, 19.58], [0.017, 8.964, 21.778], [5.265, 5.464, 21.784], [3.404, 1.641, 18.957], [0.063, 3.711, 23.733], [2.871, 3.71, 23.789], [3.238, 6.446, 13.571], [9.454, 10.457, 15.666], [7.97, 3.832, 17.409], [6.726, 5.457, 18.17], [6.681, 0.208, 22.268], [5.995, 0.268, 19.968], [0.99, 1.823, 18.2], [9.362, 5.579, 17.712], [2.871, 0.209, 23.79], [2.393, 7.396, 18.477], [0.016, 1.964, 21.776], [2.545, 8.96, 21.975], [1.251, 0.066, 20.079], [9.268, 5.459, 23.363], [6.68, 3.71, 22.267], [5.265, 1.965, 21.783], [2.363, 3.427, 18.281], [9.125, 3.79, 19.46], [2.87, 7.209, 23.788], [10.336, 9.005, 19.696], [2.544, 5.46, 21.977], [4.02, 4.072, 19.318], [6.243, 2.444, 17.743], [10.451, 5.061, 16.372], [4.585, 1.541, 13.714], [8.927, 2.025, 17.644], [1.584, 5.525, 18.291], [7.314, 3.93, 13.118], [2.736, 0.554, 12.083], [6.957, 1.629, 12.992], [2.963, 5.289, 15.396], [5.05, 0.358, 16.307], [2.202, 0.375, 18.539], [9.14, 5.402, 12.19], [8.871, 6.046, 10.081], [3.459, 9.414, 18.586], [9.415, 7.758, 12.792], [3.366, 7.418, 16.71], [7.596, 0.077, 17.053], [10.325, 8.442, 15.203], [0.035, 1.885, 15.718]]}, "structure_after_r2SCAN": {"cell_angstrom": [10.5, 10.5, 29.0], "elements": "O O Si Si O O O O O Si O O O Si Si Si O O Si O Si O O Si O Si O Si O O O O O O O Si Si O Si O Si Si Si O O O Si Si O Si O O O O Si O O Si O O O O O O Si O O O O O Si O Hf O O O O Hf Hf Hf O O O O O Hf O Hf O Hf O O O O Hf Hf O O Hf O O O Hf Hf Hf O O O O Hf O O Hf O O Hf Hf O O O O O O O O Hf O Hf O O O O Hf O O O Hf Hf O Hf O O Hf O O O Al O O O O O La La O Al La O O O O La La La", "tags": "01011100010100111110101100111011011000000010000101000001101110110101001122121222111121212111222212121112122211222112112212211112111212212221121211111111111111111111", "positions_angstrom": [[4.548, 9.423, 6.25], [9.817, 3.566, 9.286], [1.286, 8.733, 8.859], [0.441, 2.465, 9.685], [4.264, 2.366, 11.08], [2.132, 8.38, 12.11], [8.358, 1.677, 8.42], [8.595, 7.397, 7.713], [8.01, 4.345, 7.525], [4.574, 5.46, 9.996], [7.079, 8.586, 5.76], [10.31, 1.438, 10.72], [4.397, 6.359, 8.637], [4.321, 5.8, 7.14], [3.434, 8.234, 13.122], [1.635, 9.846, 11.688], [9.046, 8.742, 9.996], [7.174, 8.097, 11.654], [8.597, 8.809, 11.552], [0.946, 1.65, 8.402], [9.353, 7.311, 9.208], [2.76, 8.645, 8.171], [6.004, 1.468, 9.673], [3.434, 1.82, 12.364], [8.089, 6.135, 5.534], [7.242, 4.876, 6.181], [4.668, 4.081, 13.752], [4.715, 2.495, 9.541], [3.26, 9.454, 14.182], [6.336, 0.711, 5.278], [3.243, 5.17, 10.885], [5.181, 4.042, 9.45], [6.229, 2.314, 7.318], [5.574, 6.208, 10.992], [1.045, 5.096, 12.385], [0.662, 1.818, 6.791], [0.393, 9.435, 6.184], [3.767, 2.085, 8.252], [6.037, 2.273, 5.72], [2.039, 2.406, 6.216], [8.977, 3.139, 7.989], [6.831, 1.205, 8.318], [9.766, 0.884, 12.115], [0.237, 0.528, 5.885], [6.647, 10.227, 7.697], [4.456, 2.57, 5.579], [3.451, 2.866, 6.835], [5.896, 7.291, 12.144], [1.895, 8.942, 5.742], [2.074, 4.239, 11.521], [9.952, 2.892, 6.706], [6.951, 3.549, 5.208], [3.434, 4.455, 7.117], [9.718, 8.455, 5.591], [8.378, 7.651, 6.126], [2.421, 3.072, 12.688], [1.649, 3.328, 10.264], [3.227, 8.516, 6.597], [4.851, 8.502, 12.304], [6.256, 6.47, 13.528], [0.435, 10.401, 12.688], [3.613, 6.975, 6.27], [6.176, 4.563, 15.554], [0.723, 3.981, 15.99], [6.135, 9.835, 6.2], [8.429, 10.444, 11.866], [0.512, 7.299, 9.036], [9.275, 2.093, 13.029], [0.296, 9.447, 7.797], [5.799, 5.492, 6.574], [6.082, 4.862, 13.95], [1.283, 9.688, 10.14], [0.717, 0.329, 21.861], [4.552, 9.084, 21.382], [8.462, 7.335, 19.55], [-0.652, 0.333, 23.334], [0.497, 7.325, 19.788], [8.554, 2.079, 22.961], [0.716, 7.329, 21.86], [8.554, 9.078, 22.964], [8.721, 4.063, 15.706], [6.734, 1.918, 14.951], [1.57, 0.174, 16.269], [5.834, 7.405, 19.762], [4.597, 7.332, 23.34], [7.124, 7.31, 18.062], [7.409, 0.329, 23.39], [4.68, 5.534, 19.316], [1.829, 2.079, 21.578], [9.736, 5.566, 19.273], [-0.298, 6.368, 14.859], [8.415, 0.26, 19.211], [-0.651, 7.332, 23.335], [7.408, 3.83, 23.388], [3.301, 9.078, 22.965], [5.965, 7.33, 21.866], [0.306, 8.917, 17.732], [-0.698, 5.585, 21.377], [9.412, 2.06, 19.177], [7.077, 2.08, 21.578], [8.302, 8.708, 17.218], [3.19, 3.536, 16.213], [4.831, 2.604, 15.49], [0.716, 3.83, 21.86], [4.508, 8.99, 19.24], [7.408, 7.328, 23.391], [4.597, 0.331, 23.339], [7.078, 5.58, 21.577], [0.505, 3.842, 19.646], [4.565, 2.253, 19.144], [7.079, 9.079, 21.578], [4.597, 3.831, 23.34], [3.301, 5.579, 22.966], [5.516, 8.713, 17.552], [5.701, 3.811, 19.843], [3.302, 2.078, 22.967], [3.245, 9.674, 16.126], [3.39, 7.141, 19.133], [-0.698, 9.084, 21.378], [4.551, 5.584, 21.383], [2.736, 1.746, 18.479], [-0.652, 3.831, 23.333], [2.156, 3.83, 23.388], [3.528, 6.743, 13.661], [8.795, 10.495, 15.176], [7.372, 3.98, 17.199], [6.07, 5.578, 17.883], [5.966, 0.328, 21.867], [5.329, 0.376, 19.543], [0.363, 1.932, 17.76], [8.652, 5.884, 17.402], [2.157, 0.329, 23.389], [1.726, 7.496, 18.083], [-0.698, 2.084, 21.376], [1.83, 9.08, 21.574], [0.512, 0.241, 19.675], [8.553, 5.579, 22.962], [5.965, 3.83, 21.866], [4.55, 2.085, 21.382], [1.742, 3.535, 17.777], [8.477, 3.935, 19.093], [2.156, 7.329, 23.388], [9.529, 9.108, 19.27], [1.829, 5.58, 21.576], [3.326, 4.194, 18.86], [5.673, 2.657, 17.468], [9.935, 5.265, 16.195], [4.422, 1.506, 13.57], [8.302, 2.104, 17.388], [0.689, 5.681, 17.724], [7.243, 4.192, 13.004], [2.743, 0.506, 11.778], [6.792, 1.885, 12.802], [2.319, 5.092, 14.525], [4.585, 0.646, 16.213], [1.502, 0.443, 18.132], [9.256, 5.768, 12.546], [8.964, 6.167, 10.267], [2.781, 9.538, 18.324], [9.486, 8.101, 12.694], [2.412, 7.677, 16.248], [6.981, 0.228, 16.862], [10.121, 8.718, 15.385], [-0.679, 2.025, 15.466]]}, "run_times": ["melt and quench of 2 cells with the learned potential PET-MAD, 64 runs (164 atoms): 2,437 to 4,564 s each on 4 vCPUs (AMD EPYC, Intel Xeon).", "r²SCAN relaxation, 128 runs (164 atoms): 139 to 1,220 s each on 16 vCPUs (AMD EPYC, Intel Xeon).", "HSE06 single point, 4 runs (164 atoms): 522 to 1,167 s each on 16 vCPUs (AMD EPYC, Intel Xeon)."]}